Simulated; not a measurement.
{"formula": "RbLiPbBr4", "space_group": "P2_1/m", "property": "orbital make-up of the electronic states", "method": {"name": "r²SCAN+rVV10, with Löwdin's projections of the states", "program": "our DFT code", "known_error": "In our tests on 61 crystals, our DFT code and VASP agreed within 0.05 eV on a centre and 1 point on a share nine times in ten, but another choice of orbitals often changes a share by 10 to 60% of itself, and typically moves a centre by 0.1 eV, or by 0.3 for an early metal's d and 0.7 for a metal's p."}, "notes": ["Our DFT code projects the states on free atoms' orbitals, made orthogonal by Löwdin's method, and our own script averages over energy, so counts and shares are approximate.", "A shell's centre is the mean energy of the middle 80% of its filled states, over all its element's atoms, and its marks are the means around their 10% and 90% points. Its count includes its share of the bonds, so a formally empty shell has one too.", "Energies are from the valence-band top, and states are counted down to −17 eV. A shell may have gaps between its marks, so its centre is a mean and needn't be a level. Weight in a distant band can pull a mark far out, and the centre too.", "The shares of the highest filled and the lowest empty state are means over any states that are degenerate with them. Those within 0.3 eV can differ, since a flatter band nearby can outweigh that state.", "The rest of the states lies in shells that aren't named, such as most elements' outer s, or in no orbital, as between the atoms. Most metals' empty p shells aren't projected on, so their neighbours' counts and shares take in part of that weight.", "These states are calculated without spin–orbit coupling, which would split Br 4p, Pb 6p and Rb 4p.", "The remaining notes are on the crystal's structure and ground state.", "Without spin–orbit coupling, the gap in r²SCAN+rVV10 of a halide of Tl or Pb is typically about 10% too narrow.", "With spin–orbit coupling a gap in r²SCAN+rVV10 is usually too narrow, so it needn't be nearer the real one than the gap without."], "values": {"filled_shells": {"Rb 4p": {"electrons_per_atom": 6.0, "centre_eV": -9.41, "lower_mark_eV": -9.4, "upper_mark_eV": -9.4}, "Pb 6s": {"electrons_per_atom": 2.0, "centre_eV": -6.36, "lower_mark_eV": -7.1, "upper_mark_eV": -0.9}, "Pb 6p": {"electrons_per_atom": 1.3, "centre_eV": null, "lower_mark_eV": null, "upper_mark_eV": -1.5}, "Br 4p": {"electrons_per_atom": 5.6, "centre_eV": -1.33, "lower_mark_eV": -2.5, "upper_mark_eV": -0.5}}, "shares_within_0.3_eV_of_the_valence_band_top_percent": {"Br 4p": 89, "Pb 6s": 10, "the rest": 1}, "shares_within_0.3_eV_of_the_conduction_band_bottom_percent": {"Pb 6p": 76, "Br 4p": 14, "the rest": 10}, "shares_of_the_highest_filled_state_percent": {"Br 4p": 87, "Pb 6s": 12, "the rest": 1}, "shares_of_the_lowest_empty_state_percent": {"Pb 6p": 75, "Br 4p": 13, "the rest": 12}}, "structure": {"cell": {"a": 6.964, "b": 7.247, "c": 9.237, "beta": 109.35}, "sites": [["Rb", "2e", 0.251, 0.25, 0.4401], ["Li", "2e", 0.7218, 0.25, 0.8155], ["Pb", "2e", 0.2707, 0.25, 0.9448], ["Br", "2e", 0.9198, 0.25, 0.6415], ["Br", "2e", 0.9374, 0.25, 0.0836], ["Br", "4f", 0.4782, 0.5071, 0.7747]], "relaxed_in": "r²SCAN+rVV10", "starting_structure": "a calculated one from the Alexandria database"}, "ground_state": {"method": "r²SCAN+rVV10", "program": "our DFT code", "energy_above_hull_meV_per_atom": 34, "magnetic_order": "none"}, "notes_on_the_results": {"notes": ["Part of Pb 6p lies far down, among the s bands, which pull its lower mark down to −12.9 eV, and can pull its centre too, which comes out at −3.27 eV, so neither is given as a value.", "The highest energy at which Rb 4p holds most of the states is −9.33 eV, and the next band begins 2.25 eV above that."]}, "run_times": {"this_property": ["Our DFT code, r²SCAN+rVV10 single point with density of states (14 atoms, 48 k-points, 504-point k-mesh for the density of states): 37 s on 16 vCPUs (Intel Xeon)."]}}